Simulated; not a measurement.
{"formula": "Rb6ScSe4", "space_group": "P6_3mc", "property": "electric field gradients and quadrupole couplings", "method": {"name": "r²SCAN+rVV10", "program": "dft", "known_error": "In our tests on 74 crystals, 83 quadrupole couplings of various elements lay typically 10% from the measured ones, and within 25% four times in five, though small ones can be far off."}, "notes": ["The gradients are for atoms at rest. Vzz is the tensor's principal value of largest size. A coupling is the size of eQVzz/h, for the isotope's tabulated quadrupole moment Q (Stone, IAEA, INDC(NDS)-0833, 2021). A site's number counts its element's sites in the structure's order."], "caution": "Some of these results are doubtful; see the notes after them.", "structure": {"cell": {"a": 10.92, "c": 8.157}, "sites": [["Rb", "6c", 0.1343, 0.8657, 0], ["Rb", "6c", 0.4706, 0.5294, 0.308], ["Sc", "2b", "1/3", "2/3", 0.7048], ["Se", "2b", "1/3", "2/3", 0.021], ["Se", "6c", 0.2048, 0.7952, 0.602]], "relaxed_in": "r²SCAN+rVV10", "starting_structure": "a guess, made by putting other elements into another crystal's structure, and relaxing or resizing it with learned potentials"}, "values": {"sites": {"Rb1": {"Vzz_1e21_V_per_m2": 3.53, "asymmetry": 0.09, "isotope": "87Rb", "quadrupole_coupling_size_MHz": 11.4, "highest_NQR_line_MHz": 5.71}, "Rb2": {"Vzz_1e21_V_per_m2": -4.1, "asymmetry": 0.04, "isotope": "87Rb", "quadrupole_coupling_size_MHz": 13.2, "highest_NQR_line_MHz": 6.62}, "Sc": {"Vzz_1e21_V_per_m2": -0.11, "asymmetry": 0.0, "Vzz_axis": "along c (towards a neighbouring Se)", "isotope": "45Sc", "quadrupole_coupling_size_MHz": 0.593, "highest_NQR_line_MHz": 0.127}, "Se1": {"Vzz_1e21_V_per_m2": -4.04, "asymmetry": 0.0}, "Se2": {"Vzz_1e21_V_per_m2": -2.52, "asymmetry": 0.34}}}, "ground_state": {"method": "r²SCAN+rVV10", "program": "dft", "energy_above_hull_meV_per_atom": 0, "magnetic_order": "none"}, "notes_on_the_results": {"notes": ["At Sc, a coarser mesh of k-points changes the gradient by 6%.", "At Rb1, Rb2, Se1 and Se2, a coarser mesh of k-points may change the gradient by up to a quarter, or by 0.04 × 10²¹ V/m² where it is small.", "The remaining notes are on the crystal's structure and ground state.", "The ground state's Fermi level lies about 0.8 eV above a gap of about 2.3 eV, with 2 electrons between them for every 22 atoms."]}, "run_times": {"this_property": ["r²SCAN+rVV10 single point with electric field gradients, 2 runs (22 atoms): 37 s (288 k-points) and 75 s (150 k-points) on 16 vCPUs."]}}